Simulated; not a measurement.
{"formula": "NiVTe4", "space_group": "P2/m", "property": "altermagnetism and spin splitting", "method": {"name": "r²SCAN+rVV10", "program": "dft", "known_error": "Its classing of a given order agreed with a second analysis for all 137 antiferromagnets in our tests, so it is as sure as the calculated order and structure."}, "notes": ["The values leave out spin–orbit coupling.", "The remaining notes are on the crystal's structure and ground state.", "r²SCAN+rVV10 can give a metal moments that are too large, or that the real one lacks, and can choose the wrong order."], "caution": "The crystal's structure or ground state is in some doubt; see the notes after the results.", "values": {"is_altermagnet": false, "largest_spin_moment_within_a_sphere_μB": 1.81}, "structure": {"cell": {"a": 6.792, "b": 3.744, "c": 5.825, "beta": 87.89}, "sites": [["Ni", "1a", 0, 0, 0], ["V", "1e", 0.5, 0.5, 0], ["Te", "2m", 0.3303, 0, 0.7332], ["Te", "2n", 0.1481, 0.5, 0.2323]], "relaxed_in": "r²SCAN+rVV10", "starting_structure": "a calculated one from the Alexandria database"}, "ground_state": {"method": "r²SCAN+rVV10", "program": "dft", "energy_above_hull_meV_per_atom": 85, "magnetic_order": "antiferromagnetic"}, "notes_on_the_results": {"notes": ["In the calculated order, spins are parallel out to 3.74 Å, and opposed in all of the V–V pairs at 5.83 Å and in all at 6.79 Å. The real crystal's pattern can be another.", "It isn't an altermagnet, since a translation takes one spin's atoms to the other's, which makes the two spins' bands the same at every k-point. None of the orders that were searched is one.", "The remaining notes are on the crystal's structure and ground state.", "The crystal's relaxation moved far from the starting structure."]}}